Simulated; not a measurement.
{"formula": "AuSb2As", "space_group": "R-3m", "property": "electric field gradients and quadrupole couplings", "method": {"name": "r²SCAN", "program": "dft", "known_error": "These runs use's own PAW data, which differ from the ground state's."}, "notes": ["The gradients are for atoms at rest. Vzz is the tensor's principal value of largest size. A coupling is the size of eQVzz/h, for the isotope's tabulated quadrupole moment Q (Stone, IAEA, INDC(NDS)-0833, 2021).", "Spin–orbit coupling is left out, which can move the gradients at and beside Au and Sb. In our tests it moved some heavy elements' by next to nothing, and Bi's in Bi₂Se₃ by over half."], "caution": "Some of these results are doubtful; see the notes after them.", "values": {"sites": {"Au": {"Vzz_1e21_V_per_m2": -3.87, "asymmetry": 0.0, "Vzz_axis": "along c", "isotope": "197Au", "quadrupole_coupling_size_MHz": 51.2, "highest_NQR_line_MHz": 25.6}, "Sb": {"Vzz_1e21_V_per_m2": -1.32, "asymmetry": 0.0, "isotope": "121Sb", "quadrupole_coupling_size_MHz": 17.3, "highest_NQR_line_MHz": 5.2}, "As": {"Vzz_1e21_V_per_m2": -0.61, "asymmetry": 0.0, "isotope": "75As", "quadrupole_coupling_size_MHz": 4.61, "highest_NQR_line_MHz": 2.31}}}, "structure": {"cell": {"a": 4.019, "c": 20.242}, "sites": [["Au", "3a", 0, 0, 0], ["Sb", "6c", 0, 0, 0.2523], ["As", "3b", 0, 0, 0.5]], "relaxed_in": "r²SCAN", "starting_structure": "a calculated one from the Alexandria database"}, "ground_state": {"method": "r²SCAN", "program": "dft", "energy_above_hull_meV_per_atom": 60, "magnetic_order": "none"}, "notes_on_the_results": {"notes": ["By Löwdin's projections in the DFT code, Au's d orbitals hold 9.61 electrons, and dxy + dx²−y² − (dxz + dyz)/2 − dz² is +0.01, with z along the axis of Vzz. These counts move charge from anions to cations, so they compare only between sites with like neighbours, and to about 0.03 electron. A positive imbalance makes Vzz more positive, but uneven p orbitals, which aren't counted, often outweigh it.", "The gradient at Au is less sure than the known error says. Those of linear gold(I) were 11 to 38% too small, and those of square-planar gold(III) up to 1.9 mm/s off, most of all where the measured one is near zero.", "At Sb and As, a coarser mesh of k-points may change the gradient by up to a quarter, or by 0.04 × 10²¹ V/m² where it is small.", "The remaining notes are on the crystal's structure and ground state.", "Another structure of this formula, one from Alexandria in space group Pmm2, lies 19 meV per atom below the crystal."]}, "run_times": {"this_property": ["r²SCAN single point with electric field gradients (4 atoms, 10,976 k-points): 54 s on 4 vCPUs (Intel Xeon).", "r²SCAN single point with electric field gradients on a coarser k-mesh as a check (4 atoms, 4,000 k-points): 26 s on 4 vCPUs (Intel Xeon).", "r²SCAN single point (4 atoms, 2,704 k-points): 28 s on 4 vCPUs (Intel Xeon).", "Together these used 7.2 vCPU-minutes."]}}